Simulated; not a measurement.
{"formula": "HIO3", "space_group": "P2_12_12_1", "property": "spin–orbit splittings at the band edges", "method": {"name": "r²SCAN with spin–orbit coupling", "program": "dft", "known_error": "In our tests on 11 semiconductors with no atom heavier than tellurium, r²SCAN's split-off energies were typically 5% under the measured ones (in Carrier and Wei, arXiv:cond-mat/0403409), while its gaps are usually too narrow, and its spin splittings have had only one test against measurement (Sakano et al., arXiv:1205.3005)."}, "notes": ["The bands, and so the gap, were made self-consistent with spin–orbit coupling, with no atom moved.", "Coordinates of k are in the reciprocal axes of the conventional cell.", "The remaining notes are on the crystal's structure and ground state.", "The gap in r²SCAN+rVV10 is typically 20 to 30% too narrow, by our tests.", "With spin–orbit coupling a gap in r²SCAN+rVV10 is usually too narrow, so it needn't be nearer the real one than the gap without."], "values": {"r²SCAN_gap_without_the_coupling_eV": 3.6, "r²SCAN_gap_with_the_coupling_eV": 3.42, "valence_top_at": "near k = (0.25, 0, 0)", "conduction_bottom_at": "near k = (0, 0.08, 0)", "valence_spin_splitting_meV": 31, "conduction_spin_splitting_meV": 110, "conduction_spin_splitting_coefficient_α_eV_Å": 0.65}, "structure": {"cell": {"a": 5.449, "b": 5.782, "c": 7.587}, "sites": [["H", "4a", 0.2411, 0.1755, 0.3678], ["I", "4a", 0.2102, 0.5916, 0.338], ["O", "4a", 0.0724, 0.9748, 0.2566], ["O", "4a", 0.1, 0.6657, 0.5538], ["O", "4a", 0.16, 0.6968, 0.9203]], "relaxed_in": "r²SCAN+rVV10", "starting_structure": "a measured one, of the deuterated compound, from the Crystallography Open Database"}, "ground_state": {"method": "r²SCAN+rVV10", "program": "dft", "energy_above_hull_meV_per_atom": 0, "magnetic_order": "none"}, "notes_on_the_results": {"notes": ["Without the coupling, neither edge is a threefold level that lies clear of the other bands, so no split-off energy is given.", "Spins at the valence edge: the band's two branches lie 31 meV apart, with their spins along [1 0 0]. The edge is a valley away from the k-points at which time reversal makes them meet, so it has no linear coefficient. Of such points the band comes nearest to the edge at the zone-boundary point k = (0, 0, 0.5), 45 meV lower, near which its branches part by 2αk, with α of 0.24 eV Å along [0 0 1] and next to nothing across it.", "Spins at the conduction edge: the band's two branches lie 114 meV apart. The edge lies 0.091 Å⁻¹ from Γ, where time reversal makes them meet, and 29 meV lower than the band there. Near Γ they part by 2αk, with a linear coefficient α of 0.65 eV Å along [0 1 0], 0.39 along [0 0 1], and 0.20 at right angles to both. The spins point towards the point or away from it, in a radial pattern. Their component along any one axis makes up at most 82% of their squared length, with each direction of k weighted by its splitting squared. But the spin–orbit field that splits the branches keeps less to one axis than the spins do, since they follow it more fully along some axes than along others. The field's share, which is the largest α² over the sum of α² along α's three principal axes, is 69%, and counts as the overall share. Rashba's pattern makes up 0% of the spins' squared length, with the same weights.", "The remaining notes are on the crystal's structure and ground state.", "Its volume ends 5% smaller than in the measured structure from which it began. The calculation leaves out thermal and zero-point expansion."]}, "run_times": {"this_property": ["r²SCAN single point, 2 runs (20 atoms): 15 s (36 k-points) and 27 s (160 k-points) on 4 vCPUs (AMD EPYC).", "r²SCAN single point with band energies (20 atoms, 36 k-points, bands at 73 k-points): 13 s on 16 vCPUs (AMD EPYC).", "r²SCAN single point with band energies, 2 runs (20 atoms, 36 k-points): 13 s (bands at 7 k-points) and 18 s (bands at 18 k-points) on 4 vCPUs (AMD EPYC).", "r²SCAN+SOC single point with band energies (20 atoms, 36 k-points, with a search for the band edges over many further k-points): 51 s on 16 vCPUs (AMD EPYC).", "Together these used 22 vCPU-minutes."]}}